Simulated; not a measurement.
{"formula": "SrAgGaAl2", "space_group": "Imm2", "property": "electric field gradients and quadrupole couplings", "method": {"name": "r²SCAN", "program": "dft", "known_error": "In our tests on 74 crystals, 83 quadrupole couplings of various elements lay typically 10% from the measured ones, and within 25% four times in five, though small ones can be far off."}, "notes": ["The gradients are for atoms at rest. Vzz is the tensor's principal value of largest size. A coupling is the size of eQVzz/h, for the isotope's tabulated quadrupole moment Q (Stone, IAEA, INDC(NDS)-0833, 2021). A site's number counts its element's sites in the structure's order."], "caution": "Some of these results are doubtful; see the notes after them.", "values": {"sites": {"Sr": {"Vzz_1e21_V_per_m2": 1.83, "asymmetry": 0.02, "isotope": "87Sr", "quadrupole_coupling_size_MHz": 13.5, "highest_NQR_line_MHz": 2.25}, "Ag": {"Vzz_1e21_V_per_m2": -2.13, "asymmetry": 0.96}, "Ga": {"Vzz_1e21_V_per_m2": 2.62, "asymmetry": 0.43, "isotope": "69Ga", "quadrupole_coupling_size_MHz": 10.8, "highest_NQR_line_MHz": 5.57}, "Al1": {"Vzz_1e21_V_per_m2": 0.39, "asymmetry": 0.14, "Vzz_axis": "along a", "isotope": "27Al", "quadrupole_coupling_size_MHz": 1.37, "highest_NQR_line_MHz": 0.411}, "Al2": {"Vzz_1e21_V_per_m2": -1.22, "asymmetry": 0.03, "Vzz_axis": "along c", "isotope": "27Al", "quadrupole_coupling_size_MHz": 4.33, "highest_NQR_line_MHz": 1.3}}}, "structure": {"cell": {"a": 4.352, "b": 4.421, "c": 11.193}, "sites": [["Sr", "2a", 0, 0, 0], ["Ag", "2b", 0, 0.5, 0.2514], ["Ga", "2a", 0, 0, 0.3888], ["Al", "2a", 0, 0, 0.619], ["Al", "2b", 0, 0.5, 0.7557]], "relaxed_in": "r²SCAN", "starting_structure": "a calculated one from the Alexandria database"}, "ground_state": {"method": "r²SCAN", "program": "dft", "energy_above_hull_meV_per_atom": 34, "magnetic_order": "none"}, "notes_on_the_results": {"notes": ["At Al1, a coarser mesh of k-points changes the gradient by 11%.", "By Löwdin's projections, Al1's p orbital along the axis of Vzz holds 0.83 electrons, and the two across it 0.75 each on average; Al2's p orbital along the axis of Vzz holds 0.77 electrons, and the two across it 0.73 each on average. These counts move charge from anions to cations, so they compare only between sites with like neighbours, and to about 0.03 electron. In our tests an imbalance of under 0.2 electron followed the gradient poorly.", "At Sr, Ag and Ga, a coarser mesh of k-points may change the gradient by up to a quarter, or by 0.04 × 10²¹ V/m² where it is small.", "Where the asymmetry is near 1, Vzz's sign and axis say little."]}, "run_times": {"this_property": ["r²SCAN single point with electric field gradients (5 atoms, 3,840 k-points): 18 s on 16 vCPUs (AMD EPYC).", "r²SCAN single point with electric field gradients (5 atoms, 1,600 k-points): 27 s on 4 vCPUs (AMD EPYC).", "r²SCAN single point (5 atoms, 864 k-points): 27 s on 4 vCPUs (AMD EPYC).", "Together these used 8.4 vCPU-minutes."]}}